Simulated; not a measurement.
{"formula": "CsCoBr3", "space_group": "C2/m", "property": "relaxed structure and formation energy", "method": {"name": "r²SCAN+U+rVV10 (U = 2.3 eV on Co)", "program": "dft", "known_error": "On oxides and halides with a U in our tests, it missed measured formation enthalpies by 0.03 eV per atom and volumes by 2% on average. Its competing phases and elements may have used any of our builds. Put on one zero, their energies agreed within 0.13 meV per atom in nine of ten, but about one magnetic run in fifty ended in another state."}, "notes": ["A learned potential took the relaxation's first steps, and DFT finished it. No distortion of lower symmetry was looked for, except any that an order of spins or orbitals brings, so the crystal may be unstable against one.", "The hull is built from a list of measured and predicted phases of these elements, in the same method. Most of those were relaxed by a learned potential and then loosely by DFT, which in a few left the potential's cell as it was.", "The energies of the metals with a U, and of O₂, F₂ and Cl₂, each have a shift that is fitted to measured formation enthalpies.", "A label such as Br1 counts that element's sites, in the structure's order.", "The formation energy is relative to bcc Cs, Co's fitted energy and solid Br₂.", "Its gap is called direct or indirect in the zone of the magnetic cell, which is twice as large as the crystal's primitive cell and folds its bands.", "In our tests on five chlorides and bromides, the gap in r²SCAN with a U was up to 1.5 eV too narrow.", "r²SCAN+U+rVV10 can choose the wrong magnetic order, or give one to a crystal that really has none."], "caution": "Some of these results are doubtful; see the notes after them.", "values": {"formation_energy_eV_per_atom": -1.243, "energy_above_hull_meV_per_atom": 34, "band_gap_eV": 2.88, "gap_is_direct": false, "least_direct_gap_eV": 2.95, "density_g_per_cm3": 4.23, "volume_Å3_per_atom": 33.86, "magnetic_order": "antiferromagnetic", "kind_of_order_is_decided_in_this_method": true, "net_moment_μB_per_formula_unit": 0.0, "dimensions_of_bonding": 3, "is_polar": false, "nearest_neighbours_Å": {"Co–Br": 2.37, "Cs–Br": 3.68}, "neighbours": {"Cs": "11 Br at 3.68 to 4.21 Å and 1 Co at 4.14 Å", "Co": "4 Br (2 at 2.37, 1 at 2.45 and 1 at 2.47 Å) [CoBr₄ tetrahedron, angles 102 to 123°]", "Br1": "2 Co at 2.45 and 2.47 Å (78° apart) and 3 Cs (2 at 3.91 and 1 at 4.21 Å)", "Br2": "1 Co at 2.37 Å and 4 Cs at 3.68 to 4.03 Å"}, "shortest_distances_of_other_pairs_Å": {"Co–Co": 3.11}, "lowest_mixture_of_other_formulas": [{"formula": "Cs2CoBr4", "space_group": "Pnma", "share_of_atoms": 0.7, "formation_energy_eV_per_atom": -1.516, "structure_is_from": "the Materials Project"}, {"formula": "CoBr2", "space_group": "P-3m1", "share_of_atoms": 0.3, "formation_energy_eV_per_atom": -0.679, "structure_is_from": "the Materials Project"}], "energy_above_that_mixture_meV_per_atom": 22}, "structure": {"cell": {"a": 13.504, "b": 7.782, "c": 6.598, "beta": 102.44}, "sites": [["Cs", "4i", 0.1363, 0, 0.2643], ["Co", "4i", 0.4266, 0, 0.1521], ["Br", "4i", 0.3877, 0, 0.7682], ["Br", "8j", 0.1317, 0.2328, 0.747]], "relaxed_in": "r²SCAN+U+rVV10 (U = 2.3 eV on Co)", "before_relaxation": {"source": "a calculated one from the Alexandria database", "space_group": "P-1", "cell": {"a": 6.748, "b": 7.698, "c": 8.189, "alpha": 109.61, "beta": 90.61, "gamma": 91.42}, "sites": [["Cs", "2i", 0.2492, 0.3447, 0.2105], ["Co", "2i", 0.355, 0.0815, 0.6568], ["Br", "2i", 0.247, 0.9125, 0.8329], ["Br", "2i", 0.2524, 0.3914, 0.7431], ["Br", "2i", 0.2815, 0.9128, 0.3511]]}}, "notes_on_the_results": {"notes": ["The crystal's relaxation moved far from the starting structure.", "The crystal's relaxation began in space group P-1 with 10 atoms in the primitive cell, and ended within 0.03 Å of the higher symmetry of space group C2/m.", "Through its 4 Br, Co shares an edge with 1 Co. That count leaves out Cs.", "The crystal lies 34 meV per atom above another structure of this formula, one built by analogy with a form of CsNiBr₃, in space group P6_3/mmc. That structure has a formation energy of −1.277 eV per atom and 30.2 Å³ per atom, and is listed with 10 atoms in its primitive cell. On its own mesh of k-points, that structure's gap is 2.6 eV in r²SCAN+U+rVV10 (a full calculation may find another magnetic order, and a gap that differs by about 1 eV).", "Occupations of the d shells' natural orbitals, out of 1 for each spin, with U = 2.3 eV on Co: Co, majority 1.00 × 5 and minority 0.99 × 2, 0.13 × 2, 0.10.", "The electrons with a U may settle in several states, and this is the lowest that a search found in this cell."]}, "run_times": {"relaxation_and_ground_state": ["The learned potential PET-OMat, first guess at the structure, which DFT may not use (10 atoms): 12 s on 4 vCPUs (AMD EPYC).", "r²SCAN+U+rVV10 single point, 9 runs (10 atoms): from 9 s (3×3×3 k-mesh, light settings) to 29 s (3×3×3 k-mesh, spin-polarised, light settings) on 4 vCPUs (Intel Xeon), summing to 2.8 min.", "r²SCAN+U+rVV10 single point, 22 runs (spin-polarised): from 7 s (20 atoms, 12 k-points, light settings) to 55 s (20 atoms, 60 k-points) on 16 vCPUs, summing to 6.3 min.", "r²SCAN+U+rVV10 search for the lowest filling of the orbitals, 2 runs (spin-polarised, light settings): 57 s (20 atoms, 4 k-points) and 1.8 min (10 atoms, 8 k-points) on 4 vCPUs (Intel Xeon).", "r²SCAN+U+rVV10 relaxation, 5 runs (spin-polarised): from 16 s (10 atoms, 24 k-points, 9 steps) to 47 s (10 atoms, 120 k-points, 2 steps) on 16 vCPUs, summing to 2.4 min.", "r²SCAN+U+rVV10 single point with band energies, 2 runs (20 atoms, 60 k-points, spin-polarised): 76 s (bands at 62 k-points) and 89 s (bands at 58 k-points) on 16 vCPUs (Intel Xeon).", "Together these used 3.4 vCPU-hours."]}}